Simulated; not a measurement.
{"formula": "Fe2NiRh", "space_group": "I4/mmm", "property": "magnetocrystalline anisotropy and orbital moments", "method": {"name": "r²SCAN with spin–orbit coupling, in the projected form, by second variation, summed by tetrahedra", "program": "dft", "known_error": "On 20 ferromagnetic metals in our tests, given their measured structures and orders, it had the measured easy direction for 16 and the anisotropy constant within a factor of two for 10, but another order can reverse its sign. r²SCAN has no unique form for spins that can tilt. On 60 random magnets with small cells, in the DFT code but with smearing, older PAW data and coarser k-meshes, the spin–orbit part in its multicollinear form, which we trust less, differed from the projected form's by a median of 21%, and had the other sign for 6. In the projected form, second variation came within 10% of self-consistent runs for 56 of the 58 of those that had both."}, "notes": ["The anisotropy field is 2K/M, the magnetic hardness is √(K/μ₀M²), and the bound on the energy product is for a coercivity as large as that field.", "The anisotropy is for 0 K, and includes the dipolar energy. We haven't tested the orbital moments against measurements.", "The remaining notes are on the crystal's structure and ground state.", "r²SCAN puts the magnetic metals Cr, Fe and Co too low in energy beside many of their compounds, so one that has been made can seem unstable, most of all where that element is among its competing phases.", "r²SCAN can give a metal moments that are too large, or that the real one lacks, and can choose the wrong order."], "caution": "The crystal's structure or ground state is in some doubt; see the notes after the results.", "structure": {"cell": {"a": 3.843, "c": 6.749}, "sites": [["Fe", "4d", 0, 0.5, 0.25], ["Ni", "2a", 0, 0, 0], ["Rh", "2b", 0, 0, 0.5]], "relaxed_in": "r²SCAN", "starting_structure": "a calculated one from the Alexandria database"}, "values": {"anisotropy_constant_MJ_per_m3": 0.65, "anisotropy_energy_meV_per_magnetic_atom": 0.067, "easy_axis": "c", "direction_is_clear_of_the_k_point_error": true, "anisotropy_field_T": 0.88, "magnetic_hardness_parameter": 0.49, "bound_on_the_energy_product_kJ_per_m3": 678, "spin_magnetisation_T": 1.85, "orbital_moments_μB": {"spins along c": {"Fe": 0.059, "Ni": 0.062, "Rh": 0.054}, "spins along a": {"Fe": 0.06, "Ni": 0.05, "Rh": 0.049}}}, "ground_state": {"method": "r²SCAN", "program": "dft", "energy_above_hull_meV_per_atom": 72, "magnetic_order": "ferromagnetic"}, "notes_on_the_results": {"notes": ["Spin–orbit coupling is added to the collinear state by second variation. In r²SCAN the spin moments within atomic spheres are Fe 3.25, Ni 0.87, Rh 0.85 μB. The magnetic atoms are taken to be those of Fe and Ni.", "The easy axis is c. Spins at right angles to it, along a, cost 0.067 meV per magnetic atom more, so K = 0.65 MJ/m³, to within about 0.04 from the k-points and how they are summed.", "In meV per magnetic atom, the energy along a less that along c is made of +0.090 from spin–orbit coupling in second variation with smearing, −0.008 from removing the smearing and −0.015 from the dipolar fields between the atoms (without a sample's shape). Half the change in each element's spin–orbit energy is Fe −0.093, Ni +0.012, Rh +0.168. That splits what two elements cause together equally between them, and would add up to the first part if second order were exact.", "Orbital moments are means over a site's atoms, projected on orthogonalised (Löwdin) atomic orbitals, in second variation, and positive where parallel to the atom's spin.", "The dipolar part is summed over the spin density of the run without spin–orbit coupling. It leaves out each atom's field on itself, taking an atom to be all the points that lie nearest to it.", "In its projected form, r²SCAN sees the spin density only along the direction that is being tested, so a tilt of the spins away from that direction has no exchange field.", "The finest k-mesh has 6,912 points. The directions' energies are summed on it by tetrahedra, which have no smearing but converge more slowly with the k-mesh. The density, the spin and orbital moments and the elements' shares have a Gaussian smearing of 0.1 eV. The PAW data and the cutoff, of 561 eV, are the defaults of the DFT code.", "The remaining notes are on the crystal's structure and ground state.", "The ground state leaves out spin–orbit coupling, which is strong on Rh, and can change or remove the moments, and with them the order and any gap."]}, "run_times": {"this_property": ["r²SCAN single point (4 atoms, 864 k-points, spin-polarised): 21 s on 4 vCPUs (Intel Xeon).", "NumPy and SciPy, dipolar sum over the spin density: 2 s on 4 vCPUs (Intel Xeon).", "r²SCAN single point with force-theorem magnetic anisotropy, continued from the converged state (4 atoms, 864 k-points, 6,912-point k-mesh for the non-self-consistent bands, spin-polarised): 2.6 min on 4 vCPUs (Intel Xeon).", "Together these used 12 vCPU-minutes."]}}